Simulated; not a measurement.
{"film": "amorphous Al₂SiO₅", "guest": "Ge", "charge": "+2", "method": "Plane-wave PAW DFT in our DFT code, at Γ, in fixed periodic cells with one added atom of the guest. Many starts were proposed by a learned potential, and r²SCAN found every structure here, with a cutoff of 330 eV, coarse grids and a held total spin. Energies are single points at those structures, with a free spin and the program's search for lower electronic states, in r²SCAN, r²SCAN+rVV10 and PBEsol at 570 eV, and in HSE06 and DD-PBE0 at 510 eV. (The cutoffs are smooth, and the program's warnings quote their upper ends, 10% higher.) Another method may prefer another site, spin or path than r²SCAN's. DD-PBE0 is PBE0 with 1/ε∞ of exact exchange, here 0.39. A full shell with a wide gap was tested for a magnetic state only in r²SCAN. There is no spin–orbit coupling, and no thermal or zero-point term. A cell's highest filled and lowest empty Kohn–Sham levels are given where they lie at the guest, shifted for its images, which can put them outside the gap.", "cells": "The film is modelled by 6 periodic cells, with no surface, which were chosen from 8 for a low energy, a wide gap and few dangling bonds. First the learned potential PET-MAD-S 1.6 quenched them from the melt at a median rate of about 70 K/ps, with springs to keep hot anions from pairing. r²SCAN, in an earlier build of our DFT code, then aged each by keeping whichever of over 100 local disturbances lowered it, and r²SCAN+rVV10 relaxed it to zero stress. This record uses 2 of them.", "check_against_measurements": "This film and charge haven't been checked. In the method's main check, which it missed, singly charged ions' barriers in SiO₂ and As₂Se₃ were about a quarter too low. Six looser comparisons were from 56% too low to 31% too high, and four disputed or doubtful measurements were missed by factors of 2 to 9.", "known_errors": "Cells' barriers scatter by a median 21% of their mean. A missed chain leaves a barrier too high, and a missed site too low. Searched twice as hard from another seed, 11 barriers under 2.8 eV moved by a mean of 7% (37% at worst). Higher ones are usually too high: 11 moved by a mean of 12% (39% at worst), mostly downwards. The RPA, at r²SCAN's structures, differed from 113 full shells' barriers by a mean of 4%, and VASP's r²SCAN from 14 barriers by 1%. In cells four times as large, 9 barriers at charge +1 moved by a mean of 1.4%, and 3 other saddles weren't found again. Real films have rarer and deeper traps, and other defects, than a few small cells do.", "film_alone": {"atoms_in_a_cell": {"Al": 28, "O": 70, "Si": 14}, "density_g_per_cm3": 2.85, "r²SCAN_permittivity_at_Γ_as_a_median_of_three_cells": {"static": 6.53, "optical": 2.55}, "gap_at_Γ_eV": {"r²SCAN": 4.64, "r²SCAN+rVV10": 4.55, "PBEsol": 3.92, "HSE06": 5.75, "DD-PBE0": 7.94}}, "definitions": "A cell's barrier is the highest top on the lowest chain of hops found that takes the guest from its lowest site to a site at least 10 Å away, and counts from the lowest site. The search, in r²SCAN, pulled the guest from the low sites in many directions, ran elastic bands between some of them, converged the saddles that mattered, and relaxed to both sides of each. The other methods were run only at the first site and r²SCAN's one or two highest tops, so they can miss their own highest. It's that atom's own barrier, with no field and no other defect. The charge is the whole cell's, and the barrier has no correction for its images. The film's strain energy is that of its atoms as they stand, with the guest taken away, over the untouched film. Its lasting change compares the last site with the first, each emptied and relaxed. Two of the film's atoms count as bonded up to 0.33 Å over their covalent radii's sum, unless both are Si, Ge, B or P and they share two or more N, O or C neighbours. A bond is listed as broken or made only if their distance also changes by over 0.5 Å, and a metal's contacts with metals, Si or Ge aren't listed.", "this_charge's_mean_energy_over_the_stablest_at_mid-gap_eV": {"r²SCAN": 0.0, "HSE06": 0.0}, "mean_barrier_eV": {"r²SCAN": 2.78, "r²SCAN+rVV10": 2.8, "PBEsol": 2.6, "HSE06": 2.72, "DD-PBE0": 2.73}, "methods_spread_percent_of_r²SCAN's": 7, "methods_agree_on_the_cells'_order": true, "rates": {"about": "log₁₀ of the rate a second of such a move, from each method's mean barrier, with an assumed prefactor of 10¹³ a second, no field, and the film and the charge unchanged. An error of 0.2 eV is 1.5 powers of ten at 400 °C.", "100 °C": {"r²SCAN": -24.5, "r²SCAN+rVV10": -24.8, "PBEsol": -22.1, "HSE06": -23.7, "DD-PBE0": -23.9, "r²SCAN's_slowest_and_fastest_cells": [-29.6, -19.6]}, "400 °C": {"r²SCAN": -7.8, "r²SCAN+rVV10": -8.0, "PBEsol": -6.5, "HSE06": -7.4, "DD-PBE0": -7.4, "r²SCAN's_slowest_and_fastest_cells": [-10.6, -5.1]}}, "by_cell": {"cell 1": {"search": "6 paths that a learned potential proposed, 317 pulls and 9 bands met 122 sites and 37 converged saddles, in 12,491 force calls, of which the last 4,957 gained little or nothing.", "barrier_eV": {"r²SCAN": 3.15, "r²SCAN+rVV10": 3.19, "PBEsol": 3.17, "HSE06": 3.04, "DD-PBE0": 2.96}, "r²SCAN": {"lowest_site": {"film's_bonds_changed": {"broken": {"Al–O": 2}, "made": {"Al–O": 3, "Si–O": 1}}, "neighbours_Å": "O 1.94, O 1.96, O 2.18", "guest's_Bader_charge_e": 1.37, "cell's_moment_μB": 0, "highest_filled_level": {"over_the_film's_valence_edge_eV": -0.8, "share_on_the_guest": 0.4}, "film's_strain_energy_eV": 2.85, "atoms_within_3.6_Å_of_the_guest_xyz": "O 1.74 -0.34 0.79; O -0.29 1.62 1.06; O 0.23 1.66 -1.39; O 0.76 -2.52 -0.81; O 0.29 -2.05 1.96; Al 0.49 2.89 -0.05; Si -0.48 1.25 -2.83; Al 1.89 -2.44 0.72; O -2.28 -1.04 1.95; Si -0.35 1.62 2.76; O -1.83 0.32 -2.70; O -3.26 -0.18 -0.41; Si -1.32 -2.38 1.86; O 2.26 2.40 0.30; Al 3.00 0.96 1.16; O 0.35 0.36 3.34; O 0.43 -0.04 -3.38; Al 1.56 -0.82 2.93; Al -0.98 -3.18 -1.04; O -1.93 -2.12 -2.15; O -1.67 -3.13 0.51"}, "highest_top": {"distance_from_the_lowest_site_Å": 7.0, "film's_bonds_changed_since_then": {"broken": {"Al–O": 7, "Si–O": 1}, "made": {"Al–O": 3}}, "neighbours_Å": "O 1.82, O 1.83, O 2.37", "guest's_Bader_charge_e": 1.32, "cell's_moment_μB": 0, "highest_filled_level": {"over_the_film's_valence_edge_eV": -0.35, "share_on_the_guest": 0.36}, "lowest_empty_level": {"over_the_film's_valence_edge_eV": 2.98, "share_on_the_guest": 0.56}, "film's_strain_energy_eV": 5.77, "atoms_within_3.6_Å_of_the_guest_xyz": "O 1.31 0.73 1.03; O 0.37 1.28 -1.25; O -2.03 0.02 -1.22; Si 1.99 -0.74 1.42; O 0.79 -1.79 1.70; Si -2.51 -1.01 -0.11; Al -1.16 1.15 -2.21; Al 1.75 2.18 -0.39; O 2.54 -1.27 0.02; O -1.66 -2.30 0.54; Al 0.36 -3.03 0.52; O 0.24 3.26 0.44; O -3.17 -0.13 1.11; O -0.27 -0.01 -3.42"}, "hops": [{"top_eV": 2.74, "neighbours_at_the_top_Å": "O 1.76, O 1.96, O 2.23", "next_site_eV": 0.88, "neighbours_there_Å": "O 1.83, O 1.87, O 2.19", "guest_moves_Å": 4.1, "film's_largest_move_Å": 1.8, "lesser_sites_passed": 5}, {"top_eV": 1.72, "neighbours_at_the_top_Å": "O 1.85, O 1.97, O 2.18", "next_site_eV": 0.92, "neighbours_there_Å": "O 1.95, O 2.00, O 2.30, O 2.33", "guest_moves_Å": 0.9, "film's_largest_move_Å": 1.1, "lesser_sites_passed": 1}, {"top_eV": 2.49, "neighbours_at_the_top_Å": "O 1.95, O 2.04, O 2.36", "next_site_eV": 1.42, "neighbours_there_Å": "O 1.80, O 2.04, Al 2.79", "guest_moves_Å": 3.6, "film's_largest_move_Å": 0.9, "lesser_sites_passed": 3}, {"top_eV": 3.01, "neighbours_at_the_top_Å": "O 1.80, O 2.01, O 2.16, Al 2.77", "next_site_eV": 1.33, "neighbours_there_Å": "O 1.86, O 1.97, O 2.02", "guest_moves_Å": 4.6, "film's_largest_move_Å": 1.0, "lesser_sites_passed": 2}, {"top_eV": 3.15, "neighbours_at_the_top_Å": "O 1.82, O 1.83, O 2.37", "next_site_eV": 1.03, "neighbours_there_Å": "O 1.94, O 2.10, O 2.18", "guest_moves_Å": 5.8, "film's_largest_move_Å": 0.7, "lesser_sites_passed": 6}, {"top_eV": 1.96, "neighbours_at_the_top_Å": "O 1.81, O 2.27", "next_site_eV": 1.4, "neighbours_there_Å": "O 1.75, O 1.97, O 2.12, Al 2.75", "guest_moves_Å": 2.8, "film's_largest_move_Å": 0.7}], "film's_bonds_changed_at_the_end": {"broken": {"Al–O": 8, "Si–O": 1}, "made": {"Al–O": 3}}, "lasting_change_in_the_film_eV": 0.0}}, "cell 2": {"search": "4 paths that a learned potential proposed, 211 pulls (10 of them drawing together atoms of the film that had lost a bond) and 8 bands met 82 sites and 17 converged saddles, in 7,198 force calls, of which the last 3,715 gained little or nothing.", "barrier_eV": {"r²SCAN": 2.42, "r²SCAN+rVV10": 2.41, "PBEsol": 2.02, "HSE06": 2.4, "DD-PBE0": 2.51}, "r²SCAN": {"lowest_site": {"film's_bonds_changed": {"broken": {"Al–O": 1, "Si–O": 1}, "made": {"Si–O": 1}}, "neighbours_Å": "O 1.88, O 2.10, O 2.21", "guest's_Bader_charge_e": 1.4, "cell's_moment_μB": 0, "lowest_empty_level": {"over_the_film's_valence_edge_eV": 3.37, "share_on_the_guest": 0.43}, "film's_strain_energy_eV": 3.17, "atoms_within_3.6_Å_of_the_guest_xyz": "O 1.00 -0.28 -1.57; O -0.23 -1.97 0.70; O 1.49 -0.46 1.56; Si 1.19 -2.09 1.53; O -2.79 1.41 0.51; O -0.56 3.08 0.62; O -2.79 0.11 -1.75; Al 0.26 -0.47 -3.29; Al -1.91 -2.62 1.05; Al 2.62 0.29 -2.26; Al 2.15 0.74 2.68"}, "highest_top": {"distance_from_the_lowest_site_Å": 4.3, "film's_bonds_changed_since_then": {"broken": {"Al–O": 3, "Si–O": 2}, "made": {"Al–O": 4, "Si–O": 3}}, "neighbours_Å": "O 1.91, O 2.00, O 2.20, O 2.41", "guest's_Bader_charge_e": 1.31, "cell's_moment_μB": 0, "highest_filled_level": {"over_the_film's_valence_edge_eV": -0.41, "share_on_the_guest": 0.3}, "lowest_empty_level": {"over_the_film's_valence_edge_eV": 2.41, "share_on_the_guest": 0.57}, "film's_strain_energy_eV": 3.59, "atoms_within_3.6_Å_of_the_guest_xyz": "O 1.09 0.48 -1.50; O -0.84 1.70 -0.64; O 2.05 -0.65 0.48; O -0.24 -1.46 1.90; Al -0.50 1.09 -2.34; Al 1.37 -0.92 2.14; Si 2.41 -0.65 -1.15; O -2.85 -0.95 0.24; Al -1.95 -1.52 1.76; O 1.56 -1.94 -1.85; Si -2.11 2.29 0.18; O -0.57 -0.67 -3.06; O 1.38 0.75 2.83; O -1.89 2.10 1.78"}, "hops": [{"top_eV": 2.27, "neighbours_at_the_top_Å": "O 2.04, O 2.18, O 2.36", "next_site_eV": 0.76, "neighbours_there_Å": "O 1.93, O 1.96, O 2.20", "guest_moves_Å": 1.3, "film's_largest_move_Å": 1.7}, {"top_eV": 1.59, "neighbours_at_the_top_Å": "O 1.92, O 1.97, O 2.22", "next_site_eV": 1.02, "neighbours_there_Å": "O 1.90, O 2.12, O 2.22", "guest_moves_Å": 0.9, "film's_largest_move_Å": 1.2, "lesser_sites_passed": 1}, {"top_eV": 2.42, "neighbours_at_the_top_Å": "O 1.91, O 2.00, O 2.20, O 2.41", "next_site_eV": 0.02, "neighbours_there_Å": "O 1.91, O 2.03", "guest_moves_Å": 4.4, "film's_largest_move_Å": 0.6, "lesser_sites_passed": 2}, {"top_eV": 1.38, "neighbours_at_the_top_Å": "O 1.96, O 2.29, O 2.37, Si 2.72", "next_site_eV": 0.26, "neighbours_there_Å": "O 2.02, O 2.02, O 2.24, O 2.42", "guest_moves_Å": 3.7, "film's_largest_move_Å": 0.7}, {"top_eV": 1.35, "neighbours_at_the_top_Å": "O 1.91, O 2.01, O 2.43, O 2.44", "next_site_eV": 0.72, "neighbours_there_Å": "O 1.89, O 1.98, O 2.42, Al 2.70", "guest_moves_Å": 0.4, "film's_largest_move_Å": 1.2}, {"top_eV": 2.17, "neighbours_at_the_top_Å": "O 1.81, O 2.38, O 2.46, Al 2.71", "next_site_eV": 1.39, "neighbours_there_Å": "O 1.90, O 2.06, O 2.15", "guest_moves_Å": 4.9, "film's_largest_move_Å": 0.7, "lesser_sites_passed": 1}], "film's_bonds_changed_at_the_end": {"broken": {"Al–O": 1, "Si–O": 1}, "made": {"Al–O": 2, "Si–O": 1}}, "lasting_change_in_the_film_eV": -0.92}}}, "run_times": ["further relaxations at one charge, in r²SCAN at the searches' cutoff, in our DFT code, 2 runs (113 atoms): 59 to 68 s each on one H100.", "a stretch of the search for hops, in r²SCAN at the searches' cutoff, in our DFT code, 4 runs (113 atoms): 361 to 807 s each on one H100.", "searches for saddles and their ends with a learned potential, and not DFT, 4 runs (113 atoms): 347 to 531 s each on one shared H100.", "saddles from proposed paths, in r²SCAN at the searches' cutoff, in our DFT code, 2 runs (113 atoms): 60 to 88 s each on one H100.", "single points in r²SCAN, with the search for lower states, in our DFT code, 7 runs (112 to 113 atoms): 50 to 353 s each on 8 vCPUs (AMD EPYC 9755).", "single points in r²SCAN, then r²SCAN+rVV10, then PBEsol, with the search for lower states, in our DFT code, 6 runs (113 atoms): 62 to 104 s each on 8 vCPUs (AMD EPYC 9755).", "single points in HSE06, then DD-PBE0, with the search for lower states, in our DFT code, 6 runs (113 atoms): 14 to 19 s each on one H100.", "relaxations of the film with the guest taken out, in r²SCAN at the searches' cutoff, in our DFT code, 2 runs (112 atoms): 228 to 470 s each on 4 vCPUs (AMD EPYC 9755)."]}